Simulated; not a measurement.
{"formula": "CeZn3", "space_group": "Pnma", "property": "altermagnetism and spin splitting", "method": {"name": "r²SCAN", "program": "dft", "known_error": "Its classing of a given order agreed with a second analysis for all 137 antiferromagnets in our tests, so it is as sure as the calculated order and structure."}, "notes": ["In the calculated order, spins are parallel out to 3.85 Å, and opposed in all of the Ce–Ce pairs at 4.57 Å and in half at 5.00 Å. The real crystal's pattern can be another.", "The remaining notes are on the crystal's structure and ground state.", "r²SCAN leaves the 4f electron of trivalent Ce at the Fermi level, which can make an insulator a metal. A partly filled 4f shell has several states in r²SCAN, and a calculation can end in one that is up to 0.1 eV per atom above the lowest.", "r²SCAN can give a metal moments that are too large, or that the real one lacks, and can choose the wrong order."], "values": {"is_altermagnet": false, "largest_spin_moment_within_a_sphere_μB": 0.94, "best_other_order_less_best_altermagnet_meV_per_magnetic_atom": -7.6}, "structure": {"cell": {"a": 6.559, "b": 4.57, "c": 10.289}, "sites": [["Ce", "4c", 0.2417, 0.25, 0.1516], ["Zn", "4c", 0.0704, 0.25, 0.8627], ["Zn", "4c", 0.2592, 0.25, 0.4531], ["Zn", "4c", 0.4498, 0.25, 0.8773]], "relaxed_in": "r²SCAN", "starting_structure": "a calculated one from the Materials Project"}, "ground_state": {"method": "r²SCAN", "program": "dft", "energy_above_hull_meV_per_atom": 6, "magnetic_order": "antiferromagnetic"}, "notes_on_the_results": {"notes": ["It isn't an altermagnet, since a translation takes one spin's atoms to the other's, which makes the two spins' bands the same at every k-point. Of the orders that were searched, the best altermagnet lies 7.6 meV per Ce higher. That compares the best order of each sort on the structure and k-points of the search's rougher runs, and so leaves out what each gains by relaxing."]}}